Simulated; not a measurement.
{"formula": "LaMnZn11", "space_group": "C2/m", "property": "orbital make-up of the electronic states", "method": {"name": "r²SCAN, with Löwdin's projections of the states", "program": "our DFT code", "known_error": "In our tests on 61 crystals, our DFT code and VASP agreed within 0.05 eV on a centre and 1 point on a share nine times in ten, but another choice of orbitals often changes a share by 10 to 60% of itself, and typically moves a centre by 0.1 eV, or by 0.3 for an early metal's d and 0.7 for a metal's p."}, "notes": ["Our DFT code projects the states on free atoms' orbitals, made orthogonal by Löwdin's method, and our own script averages over energy, so counts and shares are approximate.", "A shell's centre is the mean energy of the middle 80% of its filled states, over all its element's atoms, and its marks are the means around their 10% and 90% points. Its count includes its share of the bonds, so a formally empty shell has one too.", "In our tests against measurement (in arXiv:1505.05245 and arXiv:2007.11150), r²SCAN put the d states of Zn and Cd 1.6 to 3.2 eV too high.", "Energies are from the Fermi level, and states are counted down to −12 eV, or −17 for La 5d and Zn 3d. A shell may have gaps between its marks, so its centre is a mean and needn't be a level. Weight in a distant band can pull a mark far out, and the centre too.", "Densities of states are of both spins, and are converged to about 5%, except beside narrow peaks and in dips. Those at the Fermi level are averaged over about 0.1 eV, so beside a steep edge they take in its tail.", "The d shell of La is wide enough to take in part of the neighbours' states, so its weight in the filled states and at the Fermi level can be too high.", "The f shell of La is empty in the free atom, so its count is mixed in from other states, and its weight in the filled states and at the Fermi level depends much on the projection.", "The remaining notes are on the crystal's structure and ground state.", "r²SCAN can give a metal moments that are too large, or that the real one lacks, and can choose the wrong order."], "caution": "Some of these results are doubtful; see the notes after them.", "values": {"filled_shells": {"La 5d": {"electrons_per_atom": 3.4, "centre_eV": -2.17, "lower_mark_eV": -6.6, "upper_mark_eV": -0.4}, "La 4f": {"electrons_per_atom": 0.2, "centre_eV": -1.81, "lower_mark_eV": -6.1, "upper_mark_eV": -0.2}, "Mn 3d": {"electrons_per_atom": 5.8, "centre_eV": -3.13, "lower_mark_eV": -4.6, "upper_mark_eV": -1.1}, "Zn 3d": {"electrons_per_atom": 10.0, "centre_eV": -7.66, "lower_mark_eV": -8.3, "upper_mark_eV": -7.1}}, "states_at_the_fermi_level_per_eV_per_atom": 0.24, "mean_states_per_eV_per_atom_in_ranges_from_the_fermi_level": {"−1.5 to 0 eV": 0.37, "−0.3 to 0 eV": 0.25, "0 to 0.3 eV": 0.28, "0 to 1.5 eV": 0.38}, "shares_at_the_fermi_level_percent": {"La 5d": 18, "Mn 3d": 17, "La 4f": 2, "Zn 3d": 2, "the rest": 61}, "states_at_the_fermi_level_per_eV_per_atom_of_its_element": {"La 5d": 0.55, "La 4f": 0.075, "Mn 3d": 0.52, "Zn 3d": 0.006}}, "structure": {"cell": {"a": 5.126, "b": 12.7, "c": 6.845, "beta": 112.08}, "sites": [["La", "2a", 0, 0, 0], ["Mn", "2d", 0, 0.5, 0.5], ["Zn", "2c", 0, 0, 0.5], ["Zn", "4e", 0.25, 0.25, 0], ["Zn", "8j", 0.1137, 0.3854, 0.2273], ["Zn", "8j", 0.1929, 0.1772, 0.3578]], "relaxed_in": "r²SCAN", "starting_structure": "a calculated one from the Alexandria database"}, "ground_state": {"method": "r²SCAN", "program": "our DFT code", "energy_above_hull_meV_per_atom": 45, "magnetic_order": "antiferromagnetic"}, "notes_on_the_results": {"notes": ["Within 1.5 eV of the Fermi level the density of states, per eV and atom and averaged over about 0.1 eV, is highest (0.52) at +1.15 eV. Within 1.5 eV of the Fermi level it is lowest (0.23) at −0.05 eV.", "The rest of the states lies in shells that aren't named, such as most elements' outer s, or in no orbital, as between the atoms. At the Fermi level it is so large that the named shells are a poor description. Most metals' empty p shells aren't projected on, so their neighbours' counts and shares take in part of that weight.", "The remaining notes are on the crystal's structure and ground state.", "A non-collinear magnetic order, of which none was calculated, is likely to be lower."]}, "run_times": {"this_property": ["Our DFT code, r²SCAN single point with density of states (26 atoms, 144 k-points, 968-point k-mesh for the density of states, spin-polarised): 9.6 min on 16 vCPUs (AMD EPYC)."]}}